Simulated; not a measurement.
{"step": "H2* → 2 H*", "covered_by": "H*, 24 in the cell, or 15.7 a nm²", "face": "TaSi₂(10-12)", "about": "Part of a network of reactions for the thermal atomic layer deposition of TaSi2 on itself. The slab was cut from the crystal at rev-vdW-DF2's lattice (a = 4.800, c = 6.586 Å), and is 7.6 Å thick, with its lowest 52% of atoms held and Si outermost. In rev-vdW-DF2 it had the lowest surface energy of 24 endings of 6 low-index faces that aren't polar, each in its smallest cell, at chemical potentials midway between those of the film's equilibria with its two neighbouring solids. In rev-vdW-DF2's tests of this slab with Cl, CO and an adatom, a finer k-mesh than the energies' moved an energy of adsorption by up to 0.009 eV (0.6%), a wider cell (where the site was the same) by 0.01 eV (0.7%), and more held layers by 0.06 eV (3.8%), where the percentages are of those energies' mean size.", "method": "Plane-wave PAW DFT in our DFT code. rev-vdW-DF2 made the structures and vibrations, from starts that learned potentials proposed, and r²SCAN+rVV10, optB88-vdW and RPBE are single points on those structures. optB88-vdW is close kin to rev-vdW-DF2, so their agreement shows little. RPBE has no dispersion, so it binds large fragments too weakly, to the slab and to each other. A star marks what is adsorbed. Energies are electronic, with no zero-point energy unless they say so. PET-MAD ran with D3 dispersion. The slab is Ta27Si60, with its lowest 45 atoms held, in a cell of 1.53 nm² by 25 Å, with a dipole correction. Its k-mesh is 2×2 shifted for structures and 3×3 shifted for energies, which are extrapolated from a Gaussian smearing of 0.2 eV. Each energy had a search for lower electronic states. rev-vdW-DF2's also tested for a magnet, and the other methods have spin only where it found one. In a bond or a structure the slab's atoms are marked (s) and the layer's (l), and z is from the slab's highest atom under the layer alone. Atoms count as bonded within 1.22 times the sum of their covalent radii plus 0.1 Å, and hollows of different stacking aren't told apart. Wavenumbers are with the slab held still, so by the reduced mass the stretch of a bond to one of its atoms is too low, by up to about half where that atom is much the lighter. The layer is held still too, so the stretch of a heavy atom's bond to one of its light atoms can be several times too low. The layer's copies are spectators, and whatever the equation names is added to them. Every structure has that same count, which stay whole on the slab but are arranged anew, and its energy is taken against the layer alone, as its own search arranged it, which needn't be the lowest way. What is added can squeeze the spectators into the rest of a small cell, which can cost more than on a wide face at this coverage. Only a metal atom that is added, bare or in a complex, may bond to spectators, and not if one of its ligands is their like. Any other bond to one counts as another species, and so as another step. Whether such a layer would form, or last at a process's temperature, isn't tested here. Each reactant and product is at its lowest found, in a cell of its own with the whole layer. But H2* was sought by landing the free molecule, so a lower form may lie behind a barrier. A path may pass through such a form, and the values still count from the given one.", "the_layer_alone_in_rev-vdW-DF2": {"copies_by_their_bonds": {"H to 1 Si and 1 Ta": 15, "H to 1 Si": 8, "H to 2 Ta": 1}, "it_rebuilds_the_face": "It moves atoms of the slab by up to about 1.0 Å."}, "search": "The learned potential PET-MAD began 18 scans and 40 guesses with the bonds half made, tried tops in 128 further arrangements of the spectators, and refined the lowest. DFT tried 1 of its lowest paths, and a lower one may exist. Moves between sites, of the spectators too, are taken to be faster than the step.", "known_errors": ["Against 15 barriers of small molecules on Ru, Rh, Ir and NiAl, derived from measurements (three are those of functionals that match molecular beams, one of them RPBE), the mean absolute error was 0.41 eV (46% of the mean size) in rev-vdW-DF2, 0.50 (55%) in r²SCAN+rVV10, 0.35 (39%) in optB88-vdW and 0.16 (18%) in RPBE. On average rev-vdW-DF2 put the 7 from the gas 0.56 eV (77%) too low, the 5 splittings on the surface 0.29 eV (31%) too low and the 3 recombinations 0.28 eV (22%) too high. In rev-vdW-DF2, 29 differences between them of over 0.2 eV (0.87 on average) were 58% off, and 86% had the right sign. So rev-vdW-DF2 missed our pass mark (0.2 eV and 25%, with differences under 50% off and 85% right in sign). RPBE met it. Trends between faces are barely tested. No measured case had a halogen, a precursor or a large ligand, or was on Mo or a silicide.", "That check is of clean faces. Among spectators only two values were checked, water's binding among O on Ru and CO's barrier to burning among O on Rh (with 0.44 of a layer, against the measured 0.5), and the mean absolute error was 0.18 eV (20% of the mean size) in rev-vdW-DF2, 0.33 (37%) in r²SCAN+rVV10, 0.18 (21%) in optB88-vdW and 0.27 (30%) in RPBE. These are too few for a pass.", "A lower arrangement may exist. A fragment that is no step's reactant has seldom had such a start.", "Of 161 random states and tops on covered faces, a search twice as long from another seed found one lower by over 0.1 eV for 29 (18%), by 1.12 eV at most, and only a higher one for 25. It found one for 1 of the 2 that had none.", "In 14 random cases with no spin in the narrower cells, VASP's r²SCAN+rVV10 gave the saddles' heights over their two ends within 0.008 eV of this program's on average (1.0% of their mean size), and 0.04 eV at worst."], "outcome": "The top is a saddle that was converged on DFT's forces, with a negative curvature along its mode. DFT relaxations from its two sides gave the structures before and after it. Those could stop at 0.05 eV/Å, so either may be a shelf and no true minimum. It's the highest point of a path of several stages, not all of which DFT followed. The reactants are still whole on both sides of this saddle, so it only changes how they're bound. A further search went on from there towards the products, and its top lies 0.19 eV lower in rev-vdW-DF2.", "top_above_the_reactants_eV": {"covered": {"rev-vdW-DF2": 1.02, "r²SCAN+rVV10": 0.95, "optB88-vdW": 1.07, "RPBE": 1.16, "range": "0.21 eV, 20% of their mean size (0.12 eV without RPBE)"}}, "top_above_the_free_molecule_eV": {"covered": {"rev-vdW-DF2": 0.96, "r²SCAN+rVV10": 0.9, "optB88-vdW": 0.99, "RPBE": 1.19, "range": "0.29 eV, 29% of their mean size (0.09 eV without RPBE)", "signs": "agree"}}, "top_above_the_products_eV": {"covered": {"rev-vdW-DF2": 1.08, "r²SCAN+rVV10": 1.19, "optB88-vdW": 1.11, "RPBE": 1.02, "range": "0.17 eV, 15% of their mean size (0.11 eV without RPBE)"}}, "reaction_energy_eV": {"covered": {"rev-vdW-DF2": -0.06, "r²SCAN+rVV10": -0.25, "optB88-vdW": -0.04, "RPBE": 0.14, "range": "0.39 eV, 318% of their mean size (0.21 eV without RPBE)", "signs": "differ, but only by RPBE's"}, "clean": {"rev-vdW-DF2": -0.66, "r²SCAN+rVV10": -0.87, "optB88-vdW": -0.58, "RPBE": -0.44}}, "rates": {"about": "By transition-state theory, at kT/h over the highest in free energy of the top and the two sides, with no tunnelling, diffusion or count of equivalent paths. Where two fragments meet, a constant is per site, and is to be multiplied by both coverages. The adsorbate's atoms vibrate harmonically on a rigid slab, with imaginary modes and those under 50 cm⁻¹ raised to that, which understates the entropy of what is loosely bound. They leave out the layer's own vibrations and the entropy of its arrangements.", "°C": [200, 300, 400], "forward": {"rev-vdW-DF2_zero_point_change_to_the_top_eV": 0.08, "rev-vdW-DF2_prefactor_over_the_top_at_300_°C_per_s": "1.2e+10", "log10_rate_constant_per_s": {"rev-vdW-DF2": [-1.6, 0.4, 1.7], "r²SCAN+rVV10": [-0.7, 1.0, 2.3], "optB88-vdW": [-2.0, 0.0, 1.4], "RPBE": [-3.1, -0.9, 0.6], "range": [2.4, 1.9, 1.7], "range_without_RPBE": [1.3, 1.0, 0.9]}}, "backward": {"rev-vdW-DF2_zero_point_change_to_the_top_eV": -0.03, "rev-vdW-DF2_prefactor_over_the_top_at_300_°C_per_s": "1.6e+13", "log10_rate_constant_per_s": {"rev-vdW-DF2": [1.9, 4.0, 5.4], "r²SCAN+rVV10": [0.7, 3.0, 4.6], "optB88-vdW": [1.6, 3.7, 5.2], "RPBE": [2.6, 4.5, 5.9], "range": [1.9, 1.5, 1.3], "range_without_RPBE": [1.2, 1.0, 0.8]}}, "from_the_gas": {"about": "Of an ideal gas that is trapped at every collision, and then either leaves or takes this step, on 15 sites a nm². It assumes a free way to where the path begins, which may be a ready hole in the layer, so the real chance may be orders of magnitude lower.", "collisions_per_site_and_s_at_10_Pa": [57000.0, 52000.0, 48000.0], "log10_chance_per_collision_if_the_way_in_is_free": {"rev-vdW-DF2": [-12.8, -10.8, -9.4], "r²SCAN+rVV10": [-12.2, -10.3, -9.0], "optB88-vdW": [-13.1, -11.1, -9.7], "RPBE": [-15.2, -12.8, -11.1], "range": [3.0, 2.5, 2.1], "range_without_RPBE": [0.9, 0.8, 0.7]}}}, "in_rev-vdW-DF2": {"apart": {"H2*": "it lies clear of the slab", "H*": "H to 1 Si and 1 Ta"}, "along_the_path": {"before": {"eV_against_the_top_on_the_structures_mesh": -1.04, "parting_H1–H2_Å": 0.75, "bonded": "it lies clear of the slab"}, "top": {"eV_against_the_top_on_the_structures_mesh": 0.0, "parting_H1–H2_Å": 0.78, "bonded": "no bond to the slab"}, "after": {"eV_against_the_top_on_the_structures_mesh": -0.22, "parting_H1–H2_Å": 0.89, "bonded": "H to 1 Ta (×2)"}}, "at_the_top": {"bonds_to_the_slab_Å": "none, and the nearest contact is 2.33 Å", "own_bonds_Å": {"H1–H2": 0.78}, "bader_charge_e": -0.03, "bader_charges_e": {"H1": -0.03, "H2": 0.0}, "work_function_eV": {"the_layer_alone": 4.59, "with_it": 4.51}, "wavenumbers_cm-1": "485i 384 506 682 738 3784", "to_the_nearest_spectators_Å": ["H2–H(l) 1.70", "H1–H(l) 1.82", "H1–H(l) 2.03"], "structure_Å": "H1 0.00 0.00 0.74; H2 -0.55 0.41 0.38; H(l) -2.13 0.14 -0.21; H(l) 1.62 -0.63 0.21; H(l) -0.43 -1.80 -0.10"}}, "notes": ["The two faces' tops are bound in unlike ways, so their difference includes a change of path."], "notes_on_the_results": {"doubts": ["H2*, with the layer, moves an atom of the slab by about 1.16 Å, so it doesn't simply lie on the face as that was cut.", "H*, with the layer, moves an atom of the slab by about 1.01 Å, so it doesn't simply lie on the face as that was cut.", "The top, with the layer, moves an atom of the slab by about 1.11 Å, so it doesn't simply lie on the face as that was cut.", "The top is taken against the reactant's rearranged layer too."]}, "run_times": ["a search for a fragment's layers with the learned potential PET-MAD (123 atoms): 3,215 s on 16 vCPUs (AMD EPYC).", "anneals by molecular dynamics, and relaxations with a learned potential, and not DFT (111 atoms): 116 s on one shared H100.", "relaxations with a learned potential, and not DFT (111 atoms): 3 s on one shared H100.", "rev-vdW-DF2 relaxation of a slab in our DFT code, 5 runs (111 atoms): 69 to 160 s each on 16 vCPUs (AMD EPYC, Intel Xeon).", "rev-vdW-DF2 single point on a slab in our DFT code, with a search for lower electronic states, 6 runs (111 to 113 atoms): 22 to 565 s each on 16 vCPUs (AMD EPYC, Intel Xeon).", "a search for a fragment's poses with the learned potential PET-MAD (89 atoms): 155 s on 16 vCPUs (AMD EPYC).", "a search for a step's saddles with the learned potential PET-MAD, 3 runs (89 to 113 atoms): 1,781 to 4,188 s each on 16 vCPUs (AMD EPYC, Intel Xeon).", "a search for a fragment's poses among spectators with the learned potential PET-MAD (113 atoms): 689 s on 16 vCPUs (Intel Xeon).", "rev-vdW-DF2 search for a saddle and its ends in our DFT code, with the learned potential PET-MAD choosing the steps, 2 runs (113 atoms): 844 to 1,423 s each on 16 vCPUs (Intel Xeon).", "r²SCAN+rVV10 single point on a slab in our DFT code, with a search for lower electronic states, 3 runs (111 to 113 atoms): 218 to 297 s each on 16 vCPUs (AMD EPYC, Intel Xeon).", "optB88-vdW single point on a slab in our DFT code, with a search for lower electronic states, 3 runs (111 to 113 atoms): 89 to 210 s each on 16 vCPUs (Intel Xeon).", "RPBE single point on a slab in our DFT code, with a search for lower electronic states, 3 runs (111 to 113 atoms): 51 to 63 s each on 16 vCPUs (AMD EPYC, Intel Xeon).", "rev-vdW-DF2 force constants of an adsorbate by finite differences in our DFT code (113 atoms): 313 s on 16 vCPUs (Intel Xeon)."]}